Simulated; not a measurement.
{"formula": "HfTiZn4", "space_group": "Pmmm", "property": "magnetic ground state among collinear orders", "method": {"name": "r²SCAN", "program": "dft", "known_error": "On metals with no moment on V to Ni or in an f shell in our tests, it told rightly whether a magnet has a net moment or is an antiferromagnet in 4 of 7, gave moments to 7 of 18 that have no magnetic order, and made weak magnets' moments several times too large. Its competing phases and elements may have used any of our builds. Put on one zero, their energies agreed within 0.13 meV per atom in nine of ten, but about one magnetic run in fifty ended in another state."}, "notes": ["The moments are spins alone, and a site's is that within a sphere whose radius is about 0.4 of its atom's shortest bond.", "The values with spin–orbit coupling rest on a further run, with no atom moved and the spins started along c. All the others leave it out.", "r²SCAN can give a metal moments that are too large, or that the real one lacks, and can choose the wrong order."], "caution": "Some of these results are doubtful; see the notes after them.", "values": {"magnetic_order": "antiferromagnetic", "kind_of_order_is_decided_in_this_method": true, "net_moment_μB_per_formula_unit": 0.0, "site_moments_μB": {"Ti": [0.62, -0.62]}, "with_spin_orbit": {"sizes_of_spin_moments_μB": {"Ti": 0.64}}, "without_it_on_the_same_k_points": {"sizes_of_spin_moments_μB": {"Ti": 0.64}}, "list_of_orders": [{"order": "the ground state's order (spins opposed in none of the Ti–Ti pairs at 3.00 Å, all at 4.26 Å and all at 7.39 Å)", "energy_meV_per_magnetic_atom": -7.1}, {"order": "spins opposed in none of the Ti–Ti pairs at 3.00 Å, all at 4.26 Å and half at 7.39 Å", "energy_meV_per_magnetic_atom": -2.4}, {"order": "spins opposed in none of the Ti–Ti pairs at 3.00 Å, none at 4.26 Å and all at 7.39 Å", "energy_meV_per_magnetic_atom": -2.3}, {"order": "parallel spins", "energy_meV_per_magnetic_atom": 0}]}, "structure": {"cell": {"a": 3.007, "b": 4.261, "c": 7.386}, "sites": [["Hf", "1a", 0, 0, 0], ["Ti", "1g", 0, 0.5, 0.5], ["Zn", "2s", 0.5, 0, 0.3375], ["Zn", "2t", 0.5, 0.5, 0.1714]], "relaxed_in": "r²SCAN", "starting_structure": "a calculated one from the Alexandria database"}, "ground_state": {"method": "r²SCAN", "program": "dft", "energy_above_hull_meV_per_atom": 49}, "notes_on_the_results": {"notes": ["By their coarse meshes of k-points, the list's energies can be several meV off.", "Spins are parallel out to 3.01 Å, and opposed in all of the Ti–Ti pairs at 4.26 Å and in all at 5.22 Å. The spins form alternating (011) layers, 3.7 Å apart.", "This is the lowest state found from 12 collinear starts. The list's distances and energies, per Ti, are from rougher runs with fewer k-points, on the structure relaxed from parallel spins. With the two compared states relaxed and with the full k-points, this state lies 6.1 meV per Ti below parallel spins. The list leaves out further states, from +1.2 up."]}}